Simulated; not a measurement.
{"formula": "Ca3Ag2Si4O14", "space_group": "C2/c", "property": "band gap", "method": {"name": "HSE06, without phonons or spin–orbit coupling, but for the values that name the coupling", "program": "dft", "known_error": "In our one test on a compound with trivalent Cu, Ag or Au, the mixed-valent AgO, HSE06's gap was a few tenths of an eV narrower than the measured one, though it often overstates other metals' gaps between d levels."}, "notes": ["Coordinates of k are in the reciprocal axes of the conventional cell."], "values": {"band_gap_eV": 2.49, "gap_type": "indirect", "valence_top_at": "zone-boundary point k = (1, 0, 0)", "conduction_bottom_at": "Γ", "least_direct_gap_eV": 2.52, "least_direct_gap_at": "Γ", "band_gap_with_spin_orbit_eV": 2.47}, "structure": {"cell": {"a": 16.921, "b": 7.84, "c": 10.272, "beta": 122.14}, "sites": [["Ag", "4a", 0, 0, 0], ["Ag", "4e", 0, 0.2342, 0.25], ["Ca", "4e", 0, 0.664, 0.25], ["Ca", "8f", 0.1987, 0.0446, 0.9694], ["Si", "8f", 0.1281, 0.3685, 0.1379], ["Si", "8f", 0.183, 0.2683, 0.6662], ["O", "8f", 0.0497, 0.4264, 0.1742], ["O", "8f", 0.0677, 0.047, 0.2215], ["O", "8f", 0.0982, 0.2407, 0.9983], ["O", "8f", 0.112, 0.1372, 0.5337], ["O", "8f", 0.1716, 0.4625, 0.5968], ["O", "8f", 0.1827, 0.2775, 0.8211], ["O", "8f", 0.2166, 0.2998, 0.306]], "relaxed_in": "r²SCAN", "starting_structure": "a calculated one from the Materials Project"}, "ground_state": {"method": "r²SCAN", "program": "dft", "energy_above_hull_meV_per_atom": 63, "band_gap_eV": 1.28, "magnetic_order": "none"}, "notes_on_the_results": {"notes": ["The gap with spin–orbit coupling is HSE06's, less the 0.02 eV that the coupling takes from the gap in r²SCAN on this structure.", "In hindsight, the test on AgO probably shows no error of HSE06's."]}, "run_times": {"this_property": ["HSE06 single point with band energies (46 atoms, 30 k-points, bands at 5 k-points): 78 s on 32 vCPUs (AMD EPYC).", "r²SCAN+SOC single point with band energies (46 atoms, 24 k-points, with a search for the band edges over many further k-points): 52 s on 16 vCPUs (AMD EPYC).", "Together these used 55 vCPU-minutes.", "Of these, the runs added for a study of the band edges with spin–orbit coupling (methods run: r²SCAN+SOC) used 14 vCPU-minutes.", "A calculation may also rest on runs that weren't added for it."]}}